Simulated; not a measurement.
{"formula": "Pr3Pt3Sb4", "space_group": "I-43d", "property": "Bader charges", "method": {"name": "r²SCAN, with Bader's analysis of the density", "program": "our DFT code", "known_error": "In our tests on ten compounds of lanthanides with 4f in the core, our DFT code's charge on the lanthanide was 0.03 to 0.08 e higher than VASP's, and no other element's differed by more."}, "notes": ["A Bader charge is not an oxidation state: in a salt it's usually smaller, and in an alloy it also counts how the atoms share the space.", "Our own script averages the atoms' charges, and gives any maximum of the density on a bond between two like atoms of a non-metal or metalloid to those atoms.", "Electrons between the atoms, as in an electride, count as an atom's unless the density has a maximum there.", "The values leave out spin–orbit coupling.", "The remaining notes are on the crystal's structure and ground state.", "Pr is calculated as trivalent, with its 4f electrons held in the core, so their moment and levels are left out. Its PAW file is pslibrary's, regenerated with an added f projector that was set by agreement with VASP.", "The ground state's values with spin–orbit coupling are our DFT code's without it, plus the changes that VASP finds in r²SCAN, since our DFT code can't add it with our PAW files that hold 4f electrons in the core."], "caution": "The crystal's structure or ground state is in some doubt; see the notes after the results.", "structure": {"cell": {"a": 9.991}, "sites": [["Pr", "12a", 0.375, 0, 0.25], ["Pt", "12b", 0.875, 0, 0.25], ["Sb", "16c", 0.0783, 0.0783, 0.0783]], "relaxed_in": "r²SCAN", "starting_structure": "a calculated one from the Materials Project"}, "values": {"mean_charges_e": {"Pr": 1.64, "Pt": -1.29, "Sb": -0.26}, "mean_basin_volumes_Å3": {"Pr": 20.4, "Pt": 24.8, "Sb": 28.4}}, "ground_state": {"method": "r²SCAN", "program": "our DFT code", "energy_above_hull_meV_per_atom": 38, "magnetic_order_without_4f_moments": "none"}, "notes_on_the_results": {"notes": ["The remaining notes are on the crystal's structure and ground state.", "Spin–orbit coupling takes the ground state's density of states at the Fermi level from 0.70 to 0.50 per eV per atom. So large a change may come from a sharp peak, and is then unreliable."]}, "run_times": {"this_property": ["Our DFT code, r²SCAN single point with Bader charges (20 atoms, 6×6×6 k-mesh): 79 s on 4 vCPUs (AMD EPYC)."]}}